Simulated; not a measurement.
{"formula": "CaCu2F8", "space_group": "I422", "property": "effective masses", "method": {"name": "r²SCAN without spin–orbit coupling or phonons, as the bare bands' conductivity masses, averaged over each edge's carriers at 300 K", "program": "The DFT code and BoltzTraP2 26.3.1"}, "notes": ["A carrier's mass is the harmonic mean over directions.", "The distance to the next band is the least at one k-point, among the states within 0.1 eV of the edge.", "Coordinates of k are in the reciprocal axes of the conventional cell.", "The remaining notes are on the crystal's structure and ground state.", "In our tests on oxides and fluorides of Cu or Ag that is beyond divalent, the gap in r²SCAN was typically 45 to 65% narrower than HSE06's, which may itself be too wide."], "caution": "Some of these results are doubtful; see the notes after them.", "structure": {"cell": {"a": 5.328, "c": 10.213}, "sites": [["Ca", "2a", 0, 0, 0], ["Cu", "4d", 0, 0.5, 0.25], ["F", "16k", 0.1607, 0.327, 0.8698]], "relaxed_in": "r²SCAN", "starting_structure": "a calculated one from the Open Quantum Materials Database"}, "values": {"electron_mass_mₑ": 4.2, "electron_masses_by_direction_mₑ": {"in the ab plane": 7.6, "along c": 2.2}, "electron_density_of_states_mass_mₑ": 7.3, "effective_density_of_conduction_states_at_300_K_per_cm3": 5e+20, "conduction_bottom_at": "zone-boundary point k = (0.5, 0.5, 0)", "distance_to_the_next_conduction_band_eV": 0.06, "hole_mass_mₑ": 7.2, "hole_masses_by_direction_mₑ": {"in the ab plane": 5.1, "along c": 36}, "hole_density_of_states_mass_mₑ": 11, "effective_density_of_valence_states_at_300_K_per_cm3": 9.8e+20, "valence_top_at": "zone-boundary point k = (0, 0, 1)", "distance_to_the_next_valence_band_eV": 0.0}, "ground_state": {"method": "r²SCAN", "program": "dft", "energy_above_hull_meV_per_atom": 75, "magnetic_order": "none"}, "notes_on_the_results": {"notes": ["Two bands meet at the valence top, to within 5 meV.", "The gap of these bands, 1.76 eV, is well under HSE06's with spin–orbit coupling, 3.83, but HSE06 can overstate the gaps of such compounds, so either may be the nearer.", "The remaining notes are on the crystal's structure and ground state.", "The crystal's relaxation began in space group P1 with 11 atoms in the primitive cell, and ended within 0.03 Å of the higher symmetry of space group I422."], "on_the_method": {"known_error": "We have no test on bands as narrow as its electrons' and holes', whose masses depend strongly on the functional, and whose real carriers often hop as small polarons."}}, "run_times": {"this_property": ["r²SCAN single point with band energies (11 atoms, 72 k-points, bands at 102 k-points): 27 s on 4 vCPUs (AMD EPYC).", "r²SCAN single point with band energies, 4 runs (11 atoms, 72 k-points): from 16 s (bands at 224 k-points) to 20 s (bands at 293 k-points) on 16 vCPUs (AMD EPYC), summing to 73 s.", "BoltzTraP2, band interpolation and Boltzmann transport (11 atoms, 9 bands, 579 irreducible k-points): 15 s on 4 vCPUs (AMD EPYC).", "Together these used 22 vCPU-minutes."]}}